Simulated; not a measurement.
{"formula": "BaSr2(AsO4)2", "space_group": "R-3m", "property": "point defect", "of": {"defect": "O vacancy", "site": ["O", "18h", 0.1629, 0.8371, 0.5625]}, "method": {"name": "DD-RSH-CAM supercell at one k-point, with the atoms held where r²SCAN left them after a search in PBEsol, and corrected for its size", "program": "VASP 6.6.1, with our DFT code for the band gap and the permittivities, and pydefect 0.10.1 for the correction", "known_error": "Seven anion vacancies' levels were 0.2 eV from measured ones on average."}, "notes": ["In our tests on nine oxides of Zn, Cd or main-group metals, DD-RSH-CAM's gap was always wider than the measured one, by 0.7 eV on average. So this gap may be too wide, and levels may lie nearer one edge or both than is given.", "The remaining notes are on the crystal's structure and ground state.", "The gap in r²SCAN is typically 20 to 30% too narrow, by our tests."], "caution": "Some of these results are doubtful; see the notes after them.", "values": {"host_band_gap_eV": 8.16, "stable_charges": [2, 0], "further_charges_may_be_stable": true, "transition_levels": [{"charges": "+2/0", "above_valence_band_eV": 4.08, "below_conduction_band_eV": 4.08}]}, "structure": {"cell": {"a": 5.638, "c": 20.449}, "sites": [["Ba", "3a", 0, 0, 0], ["Sr", "6c", 0, 0, 0.2048], ["As", "6c", 0, 0, 0.4092], ["O", "6c", 0, 0, 0.3265], ["O", "18h", 0.1629, 0.8371, 0.5625]], "relaxed_in": "r²SCAN", "starting_structure": "a calculated one, made by putting other elements into a structure from the Materials Project or the Crystallography Open Database and relaxing it with the learned potential PET-OMat"}, "ground_state": {"method": "r²SCAN", "program": "our DFT code", "energy_above_hull_meV_per_atom": 10, "magnetic_order": "none"}, "notes_on_the_results": {"notes": ["The perfect crystal gains by a distortion that a defect or a carrier set off in another calculation, so it is probably unstable at 0 K, and these numbers are for the undistorted form.", "Charges from +2 to 0 were calculated, in a supercell of 78 atoms whose images lie 11.0 Å apart. There, at one mean-value k-point, away from Γ, VASP relaxed six defect structures with PBEsol, and then, with r²SCAN, the best at each charge that the defect held. A relaxation stops, often at its first step in the second functional, once it is predicted to gain under 4 meV more in the first or 8 meV in the second, and that gain is counted. One that runs out of steps may have up to 50 meV left. The size correction (after Kumagai and Oba) uses a static permittivity of 9 to 21 by axis. Of two sites it is on the one that is lowest at a charge of +2, by 0.73 eV in PBEsol. Its other charges were started only there, and on another site its levels may differ.", "VASP then ran DD-RSH-CAM on three of the defect's structures and on the perfect cell, with the atoms held. Those are the states that were stable in r²SCAN or might become so, and the hybrid hasn't tested any other charge. The valence-band top is the perfect cell's highest level, moved by r²SCAN's step from its k-point to the true top, and the gap of 8.2 eV is DD-RSH-CAM's by our DFT code. DD-RSH-CAM's share of exact exchange falls from 100% at short range to 31% at long range, which is the inverse of the crystal's electronic permittivity, and is half way between at 0.3 Å.", "As the Fermi level rises through the gap, the defect's charge goes from +2 to 0. (+2/0) lies 4.08 eV above the valence-band top and 4.08 eV below the conduction-band bottom. It takes more than one electron at once (negative U), and there the charge +1 lies 0.53 eV higher. No negative state was found to be stable in the gap.", "Counting from the valence-band top, the study from r²SCAN's energies, in HSE06's gap of 6.1 eV, has (+2/0) at 2.42 eV. That puts (+2/0) 3.68 eV below HSE06's conduction-band bottom.", "At a charge of +2, its nearest As (at first 1.69 Å away) moves about 0.85 Å outwards. At a charge of 0, its nearest As (at first 1.69 Å away) moves about 0.15 Å inwards.", "At a charge of 0, DD-RSH-CAM leaves a force of 1.5 eV/Å, net of any in the perfect cell, on an atom, so that state might gain up to some tenths of an eV by relaxing.", "No run was made at a negative charge, since the search stops where PBEsol shows no level of the defect's own for more electrons, so such a state isn't ruled out."]}, "run_times": {"this_property": ["Our DFT code, r²SCAN DFPT permittivity and Born charges with their ground state (13 atoms, 4×4×4 k-mesh, further k-points of its own for the field's response): 13 s on 16 vCPUs (AMD EPYC).", "Our DFT code, RPA@r²SCAN dielectric matrix at one q-point with its ground state (13 atoms, 4 k-points, 783 empty bands, 150 eV screening cutoff): 14 s on 16 vCPUs (Intel Xeon).", "Our DFT code, DD-RSH-CAM single point (13 atoms, 36 k-points): 22 s on 16 vCPUs (Intel Xeon).", "Our DFT code, DD-RSH-CAM's screened stand-in single point with band energies (13 atoms, 36 k-points, bands at 3 k-points): 68 s on 16 vCPUs (Intel Xeon).", "Our DFT code, r²SCAN single point (13 atoms, 4×4×4 k-mesh): 7 s on 4 vCPUs (Intel Xeon).", "Our DFT code, HSE06 single point with band energies (13 atoms, 36 k-points, bands at 3 k-points): 36 s on 16 vCPUs (AMD EPYC).", "Our DFT code, r²SCAN single point with band energies (13 atoms, 108 k-points, bands at 4 k-points): 9 s on 4 vCPUs (Intel Xeon).", "Our DFT code, r²SCAN DFPT Γ-point phonons, permittivity and Born charges with their ground state (13 atoms, 4×4×4 k-mesh, further k-points of its own for the field's response): 21 s on 16 vCPUs (AMD EPYC).", "pydefect, finite-size charge corrections, 9 runs: 2 to 5 s each on 4 vCPUs, summing to 24 s.", "Its runs, timed or not, include those on the perfect crystal, and the semilocal search for the defect's structures."]}}